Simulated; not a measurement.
{"formula": "Ba2MnPuO6", "space_group": "Fm-3m", "property": "relaxed structure and formation energy", "method": {"name": "r²SCAN+U (U = 1.7 eV on Mn)", "program": "dft", "known_error": "On oxides and halides with a U in our tests, it missed measured formation enthalpies by 0.03 eV per atom and volumes by 1% on average."}, "notes": ["A learned potential took the relaxation's first steps, and DFT finished it. No distortion of lower symmetry was looked for, except any that an order of spins or orbitals brings, so the crystal may be unstable against one.", "The values with spin–orbit coupling rest on a further run, with no atom moved and the spins started along c. All the others leave it out. With Pa to Cm we haven't tested the coupling's effect on the formation energy against measurement, and it can differ much between functionals and between programs.", "The hull is built from a list of measured and predicted phases of these elements, in the same method. Most of those were relaxed by a learned potential and then loosely by DFT, which in a few left the potential's cell as it was.", "The energies of the metals with a U, and of O₂, F₂ and Cl₂, each have a shift that is fitted to measured formation enthalpies.", "The density takes Pu's mass number as 244.", "The formation energy is relative to bcc Ba, Mn's fitted energy, distorted δ-Pu (not its usual form, antiferromagnetic in r²SCAN, unlike the real metal) and O₂'s fitted energy.", "A partly filled 5f shell has several states in r²SCAN, and a calculation can end in one that is up to 0.1 eV per atom above the lowest, with another gap and another ranking of the magnetic orders.", "The moments on plutonium are the spins alone, without the orbital moment, which opposes the spin and is usually as large or larger. The real moments on plutonium, and their order, may be quite different, or they may vanish.", "Plutonium has no stable isotope, so this crystal is radioactive.", "r²SCAN+U can choose the wrong magnetic order, or give one to a crystal that really has none."], "caution": "Some of these results are doubtful; see the notes after them.", "values": {"formation_energy_eV_per_atom": -2.978, "energy_above_hull_meV_per_atom": 22, "band_gap_eV": 0.43, "gap_is_direct": false, "least_direct_gap_eV": 0.44, "density_g_per_cm3": 7.58, "volume_Å3_per_atom": 14.67, "magnetic_order": "ferromagnetic", "kind_of_order_is_decided_in_this_method": true, "net_moment_μB_per_formula_unit": 7.0, "formation_energy_with_spin_orbit_eV_per_atom": -3.02, "band_gap_with_spin_orbit_eV": 0.42, "dimensions_of_bonding": 3, "is_polar": false, "nearest_neighbours_Å": {"Mn–O": 2.09, "Pu–O": 2.1, "Ba–O": 2.96}, "neighbours": {"Ba": "12 O at 2.96 Å [BaO₁₂ cuboctahedron]", "Mn": "6 O at 2.09 Å [MnO₆ octahedron]", "Pu": "6 O at 2.10 Å [PuO₆ octahedron]", "O": "1 Mn at 2.09 Å, 1 Pu at 2.10 Å and 4 Ba at 2.96 Å"}, "shortest_distances_of_other_pairs_Å": {"Ba–Mn": 3.63, "Ba–Pu": 3.63}, "lowest_mixture_of_other_formulas": [{"formula": "Ba4Mn3PuO12", "space_group": "C2/m", "share_of_atoms": 0.667, "formation_energy_eV_per_atom": -2.785, "structure_is_by_analogy": true}, {"formula": "BaPuO3", "space_group": "Pnma", "share_of_atoms": 0.333, "formation_energy_eV_per_atom": -3.429, "structure_is_from": "the Materials Project"}], "energy_above_that_mixture_meV_per_atom": 22}, "structure": {"cell": {"a": 8.372}, "sites": [["Ba", "8c", 0.25, 0.25, 0.25], ["Mn", "4a", 0, 0, 0], ["Pu", "4b", 0.5, 0.5, 0.5], ["O", "24e", 0.2492, 0, 0]], "relaxed_in": "r²SCAN+U (U = 1.7 eV on Mn)", "before_relaxation": {"source": "a calculated one from the Materials Project", "space_group": "Fm-3m", "cell": {"a": 8.495}, "sites": [["Ba", "8c", 0.25, 0.25, 0.25], ["Mn", "4a", 0, 0, 0], ["Pu", "4b", 0.5, 0.5, 0.5], ["O", "24e", 0.254, 0, 0]]}}, "notes_on_the_results": {"notes": ["Through its 12 O, Ba shares faces with 6 Ba, 4 Mn and 4 Pu, and corners with 12 Ba. Through its 6 O, Mn shares faces with 8 Ba, and corners with 6 Pu. Through its 6 O, Pu shares faces with 8 Ba, and corners with 6 Mn.", "Another structure of this formula, one from the Materials Project in space group I4/mmm, lies 16 meV per atom below the crystal. That structure has a formation energy of −2.994 eV per atom and 14.6 Å³ per atom, and is listed with 10 atoms in its primitive cell. On its own mesh of k-points, that structure's gap is 0.9 eV in r²SCAN+U (a full calculation may find another magnetic order, and a gap that differs by about 1 eV).", "A distortion to a lower symmetry strains the crystal by up to 0.4% and shifts atoms by up to 0.01 Å, which is averaged out in the structure that is given.", "Occupations of the d shells' natural orbitals, out of 1 for each spin, with U = 1.7 eV on Mn: Mn, majority 0.99 × 3, 0.86 × 2 and minority 0.14 × 2, 0.05 × 3.", "The electrons with a U may settle in several states, and this is the lowest that a search found in this cell.", "The band gap is indirect, from X to a point near k = (0.64, 0.64, 0.2). Both edges of the gap belong to the majority spin. The least direct gap within one spin lies at X. r²SCAN puts the filled 5f levels of plutonium too high and the empty ones too low, so the real gap may be much wider than r²SCAN's, as it was by 1.5 to 2 eV in our tests of three dioxides. Here k is in the reciprocal axes of the conventional cell.", "Spin–orbit coupling changes the gap by at most a third, and on average narrows the direct gaps by under a third of the least one, so the bands are taken not to be inverted by it."]}, "run_times": {"relaxation_and_ground_state": ["r²SCAN+U single point, 32 runs (spin-polarised): from 8 s (10 atoms, 4×4×4 k-mesh) to 2.6 min (40 atoms, 32 k-points, light settings) on 4 vCPUs, summing to 13 min.", "r²SCAN+U single point, 22 runs (spin-polarised): from 8 s (10 atoms, 128 k-points, light settings) to 3.9 min (40 atoms, 32 k-points, light settings) on 16 vCPUs, summing to 12 min.", "r²SCAN+U search for the lowest filling of the orbitals, 2 runs (10 atoms, 16 k-points, spin-polarised, light settings): 7 to 43 s each on 4 vCPUs.", "r²SCAN+U relaxation, 5 runs (spin-polarised): from 43 s (10 atoms, 7×7×7 k-mesh, 6 steps) to 3.0 min (20 atoms, 72 k-points, 12 steps) on 16 vCPUs, summing to 7.9 min.", "r²SCAN+U single point with band energies (10 atoms, 320 k-points, bands at 103 k-points, spin-polarised): 14 s on 16 vCPUs (Intel Xeon).", "r²SCAN+U single point with band energies, 2 runs (10 atoms, spin-polarised): 25 s (108 k-points, bands at 11 k-points) and 43 s (320 k-points, bands at 18 k-points) on 4 vCPUs (Intel Xeon).", "r²SCAN+U+SOC single point with band energies, 2 runs (10 atoms, 108 k-points): 1.8 min (bands at 11 k-points) and 6.5 min (with a search for the band edges over many further k-points) on 16 vCPUs (Intel Xeon).", "Together these used 8.5 vCPU-hours."]}}